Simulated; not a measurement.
{"formula": "CaLa2Sc", "space_group": "P4/mmm", "property": "magnetic ground state among collinear orders", "method": {"name": "r²SCAN", "program": "dft", "known_error": "On metals with no moment on V to Ni or in an f shell in our tests, it told rightly whether a magnet has a net moment or is an antiferromagnet in 4 of 7, gave moments to 7 of 18 that have no magnetic order, and made weak magnets' moments several times too large. Its competing phases and elements may have used any of our builds. Put on one zero, their energies agreed within 0.13 meV per atom in nine of ten, but about one magnetic run in fifty ended in another state."}, "notes": ["The moments are spins alone, and a site's is that within a sphere whose radius is about 0.4 of its atom's shortest bond.", "The polarisation is averaged over about 0.1 eV."], "caution": "Some of these results are doubtful; see the notes after them.", "structure": {"cell": {"a": 4.059, "c": 8.777}, "sites": [["Ca", "1a", 0, 0, 0], ["La", "2h", 0.5, 0.5, 0.2858], ["Sc", "1b", 0, 0, 0.5]], "relaxed_in": "r²SCAN", "starting_structure": "a calculated one from the Alexandria database"}, "values": {"magnetic_order": "ferromagnetic", "kind_of_order_is_decided_in_this_method": true, "net_moment_μB_per_formula_unit": 0.56, "magnetisation_T": 0.045, "site_moments_μB": {"Ca": 0.14, "La": 0.08, "Sc": -0.03}, "spin_polarisation_at_fermi_level_percent": 30, "list_of_orders": [{"order": "parallel spins", "energy_meV_per_magnetic_atom": 0}, {"order": "no moments", "energy_meV_per_magnetic_atom": 4.3}]}, "ground_state": {"method": "r²SCAN", "program": "dft", "energy_above_hull_meV_per_atom": 76}, "notes_on_the_results": {"notes": ["By their coarse meshes of k-points, the list's energies can be several meV off.", "DFT often gives a metal weak moments that the real one lacks, so this one's may not be real.", "This is the lowest state found from seven collinear starts. The list's distances and energies, per La, are from rougher runs with fewer k-points, on the structure relaxed from parallel spins. With the two compared states relaxed and with the full k-points, the best other state lies 4.7 meV per La higher. Most of the moment lies outside the spheres of the atoms that count as magnetic, so these energies aren't couplings between those atoms' spins."]}}